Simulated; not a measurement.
{"film": "amorphous In–Ga oxide (In:Ga = 2:1)", "defect": "one added H", "method": "Plane-wave PAW DFT in VASP 6.6.1, with the potentials In_d, Ga_d_GW, Zn, O and H, at 450 eV, in a periodic amorphous cell of about 72 metal atoms, made self-consistent at the one k-point (¼, ¼, ¼). Each run begins with a rough one in PBEsol, which in a charged cell gives a BRMIX warning, as it starts from neutral atoms. Every run is a single point at a structure that r²SCAN relaxed in our DFT code, in a cell that a learned potential had quenched. A defect's structure is a minimum from a search about one site. It needn't be the lowest there, nor its charge the stable one. The cell has one defect for about 100 O, and a uniform background cancels any charge. Its O are matched to the perfect film's by the least movement, which also names any vacant site, and a distance from the defect is from the nearest of that site and its H. r²SCAN and LAK are meta-GGAs, and HSE06 is a screened hybrid. A quadrupole coupling, as NMR sees it, is C_Q = eQV_zz/h, where V_zz is the largest principal value in size of the electric field gradient at the nucleus, with the atoms at rest and no spin. η is that tensor's asymmetry, from 0 to 1, and near 1 the sign of C_Q means little. Q is 2.85783 for ²H, −25.58 for ¹⁷O, 772 for ¹¹⁵In, 107 for ⁷¹Ga and 122 for ⁶⁷Zn, in mb (Pyykkö, Mol. Phys. 116, 1328, 2018), the last good to 8%. The cores are frozen, so their polarisation is left out. The atoms described are any H, any hydroxyl's O, the nearest metal to any H on metal and, where electrons are trapped, the nearby metal or pair of metals whose spheres gain most s electrons in r²SCAN. Beside an H, those must also match the metals that hold the electrons in our DFT code. If that leaves no O or no metal, the most changed one is added, which is that within 4 Å whose 1s level the defect moves most, up or down. In, Ga and Zn count as bonded to O within 2.65, 2.35 and 2.5 Å, and to H within 2.45, 2.2 and 2.25, and H to O within 1.3.", "film's_making": "The film is modelled by 8 cubic, periodic and stoichiometric cells of 180 atoms, with no surface and no hydrogen of their own. A learned potential cooled each from a melt, at 10 K/ps from 1,900 to 700 K, at no pressure. r²SCAN relaxed the cells to zero pressure, though a cube keeps a shear stress of about 1 GPa, and aged them: it put a vacancy (neutral, and +2) or a proton at each O, or a hydride beside each metal atom, relaxed, undid that and relaxed again, and kept any form that was over 0.04 eV lower with no O–O or metal–metal bond. A wider search can still find lower ones. A sputtered or ALD film isn't made so, and its structure may differ.", "known_errors": "Against PySCF's r²SCAN with all electrons in 11 small molecules, the gradients at In, Ga and Zn were on average 10 to 12% too small with the usual potentials, and 2 to 4% with semicore ones, which free the next s and p shells. With either they were about 4% too small at O, and 3% too large at H. In four cells of amorphous InGaZnO₄, semicore potentials raised In's by 10%, Ga's by 9% and Zn's by 4%. No value here is corrected for that. In five defects' cells with the usual potentials, a cutoff of 600 eV or four k-points moved an element's in r²SCAN by under 1% on average. No larger cell was tried, and no second code has repeated a film.", "lab_check": "Against seven measured couplings of Zn, Ga and O in crystalline oxides and hydroxides, r²SCAN's median miss was 20%, which misses our bar of 15%, LAK's 20% and HSE06's 18%. r²SCAN's were 20 to 26% too small at three Ga, 43% at the one Zn, and up to 17% too large at three O. With semicore potentials, which we tried afterwards, its median miss was 18%. We found none at In or H, or in a film.", "series": "Quadrupole couplings: added H atoms in amorphous In–Ga oxide (In:Ga = 2:1)", "cell": {"name": "cell 2, site 104", "atoms_with_no_defect": "In48 Ga24 O108", "side_Å": 13.15, "film's_density_g/cm³": 6.44}, "charge": "−1", "hydrogen_is": "H on metal", "atoms_within_4_Å_of_the_defect_or_described_below,_by_their_numbers_in_this_cell,_xyz_in_Å": "H 180: 0.00 0.00 0.00; In 37: -0.29 -1.82 -0.18; Ga 49: -0.76 1.62 -1.67; O 104: -2.24 0.65 -1.00; O 142: -1.41 1.20 1.81; In 19: 0.30 2.36 1.09; O 170: 1.77 -1.80 -0.75; O 95: 1.80 1.13 1.77; O 75: 0.08 -1.87 2.04; O 159: 0.44 0.59 -2.71; O 156: 0.50 2.74 -0.90; Ga 51: 1.80 -0.61 -2.23; In 10: 1.95 -0.93 2.05; O 119: -0.88 -1.91 -2.16; In 39: -1.80 -0.76 2.36; O 158: -2.41 -2.01 0.38; Ga 54: -3.05 1.58 0.51; O 120: 3.26 0.29 -1.48; In 13: -2.87 -1.20 -1.85; O 88: -2.22 3.10 -0.35; O 121: 0.14 -3.97 -0.06", "about_this_form": ["This form came from a search for H on metal, which usually isn't the lowest at this charge: in r²SCAN a hydroxyl beside a metal–metal bond is often lower."], "nuclei": [{"nucleus": "²H of atom 180", "is": "an H on metal", "neighbours_(and_how_many_O_each_metal_has)": "In at 1.85 Å (5 O); nearest O at 2.54 and 2.59 Å", "C_Q_MHz": {"r²SCAN": 0.043, "LAK": 0.045, "HSE06": 0.045}, "η": {"r²SCAN": 0.15, "LAK": 0.16, "HSE06": 0.15}}, {"nucleus": "¹⁷O of atom 170", "is": "the most changed O within 4 Å", "neighbours_(and_how_many_O_each_metal_has)": "Ga at 1.88 Å (4 O), Ga at 1.90 Å (4 O), In at 2.13 Å (5 O)", "from_the_defect_Å": 2.63, "in_the_perfect_film": "Ga at 1.92 Å (4 O), Ga at 1.94 Å (5 O), In at 2.13 Å (5 O)", "moved_from_there_Å": 0.19, "in_the_perfect_film_in_r²SCAN": {"C_Q_MHz": -3.49, "η": 0.85}, "C_Q_MHz": {"r²SCAN": -4.25, "LAK": -4.08, "HSE06": -4.39}, "η": {"r²SCAN": 0.44, "LAK": 0.43, "HSE06": 0.45}}, {"nucleus": "¹¹⁵In of atom 37", "is": "the nearest metal to an H on metal", "neighbours": "O at 2.07, 2.13, 2.19, 2.20 and 2.25 Å; H at 1.85 Å; nearest metal In at 3.13 Å", "from_the_defect_Å": 1.85, "in_the_perfect_film": "O at 2.05, 2.09, 2.10, 2.12 and 2.13 Å; nearest metal Ga at 3.11 Å", "moved_from_there_Å": 0.39, "in_the_perfect_film_in_r²SCAN": {"C_Q_MHz": 250, "η": 0.6}, "C_Q_MHz": {"r²SCAN": -121, "LAK": -121, "HSE06": -127}, "η": {"r²SCAN": 0.53, "LAK": 0.53, "HSE06": 0.52}}], "other_atoms_within_4_Å": {"columns": "the atom (and its neighbours), its distance from the defect in Å, C_Q in MHz in the perfect film in r²SCAN, the same here in r²SCAN, LAK and HSE06, and η here in r²SCAN", "rows": ["Ga 49 (4 O, was 5 O) 2.45 -15.4 -17.9 -18.1 -18.6 0.56", "O 104 (InGa2) 2.54 4.33 5.64 5.37 5.83 0.38", "O 142 (In3Ga) 2.59 -3.42 -3.66 -3.43 -3.84 0.40", "In 19 (5 O) 2.61 160 178 177 185 0.56", "O 95 (In3) 2.76 4.31 4.08 3.74 4.32 0.77", "O 75 (In4, was In3) 2.77 -3.04 -2.82 -2.66 -2.99 0.92", "O 159 (InGa2) 2.81 -4.50 -4.52 -4.32 -4.69 0.85", "O 156 (In2Ga) 2.93 5.76 6.05 5.59 6.33 0.44", "Ga 51 (4 O) 2.93 13.6 14.1 14.2 14.6 0.45", "In 10 (4 O, was 5 O) 2.97 -218 -208 -206 -221 0.72", "O 119 (In3) 3.02 2.32 -2.36 -2.22 -2.48 0.56", "In 39 (6 O) 3.06 -352 -349 -349 -368 0.31", "O 158 (In3Ga) 3.16 -3.42 -3.84 -3.69 -3.95 0.80", "Ga 54 (6 O) 3.47 17.4 16.6 16.8 17.1 0.71", "O 120 (In2Ga) 3.59 5.98 5.87 5.46 6.12 0.25", "In 13 (6 O) 3.62 196 229 228 241 0.69", "O 88 (InGa2, was InGa3) 3.83 -2.47 -2.77 -2.61 -2.90 0.86", "O 121 (In3, was In3Ga) 3.97 1.37 1.83 1.65 2.00 0.43"]}, "run_times": ["r²SCAN ground state, with core levels and field gradients, in VASP, 2 runs (180 to 181 atoms): 745 to 943 s each on 16 vCPUs (AMD EPYC).", "LAK ground state, with core levels and field gradients, in VASP (181 atoms): 1,193 s on 16 vCPUs (AMD EPYC).", "HSE06 ground state, with core levels and field gradients, in VASP (181 atoms): 2,318 s on 16 vCPUs (AMD EPYC)."]}